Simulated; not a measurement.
{"step": "cyclo[CH(SiCl2)CHCHCHCH]* → cyclo[CH(SiCl)CHCHCHCH]* + Cl*", "face": "C54-TiSi₂(111)", "about": "Part of a network of reactions for the thermal atomic layer deposition of TiSi2 on itself. The slab was cut from the crystal at rev-vdW-DF2's lattice (a = 4.805, b = 8.267, c = 8.541 Å), and is 6.9 Å thick, with its lowest 42% of atoms held and Si outermost. In rev-vdW-DF2 it had the lowest surface energy of 26 endings of 9 low-index faces that aren't polar, each in its smallest cell, at chemical potentials midway between those of the film's equilibria with its two neighbouring solids. In rev-vdW-DF2's tests of this slab with Cl, CO and an adatom, a finer k-mesh than the energies' moved an energy of adsorption by up to 0.01 eV (1.1%), a wider cell (where the site was the same) by 0.006 eV (0.5%), and more held layers by 0.04 eV (3.5%), where the percentages are of those energies' mean size. The film is taken to be this form of the crystal, though it may grow in another, or be amorphous.", "method": "Plane-wave PAW DFT in our DFT code. rev-vdW-DF2 made the structures and vibrations, from starts that learned potentials proposed, and r²SCAN+rVV10, optB88-vdW and RPBE are single points on those structures. optB88-vdW is close kin to rev-vdW-DF2, so their agreement shows little, and RPBE has no dispersion, so it binds large fragments too weakly. A star marks what is adsorbed. Each fragment is alone in its cell on a clean face, where a film that grows is crowded and rough. Energies are electronic, with no zero-point energy unless they say so. The slab is Ti24Si48, with its lowest 30 atoms held, in a cell of 1.36 nm² by 25 Å, with a dipole correction. Its k-mesh is 2×2 shifted for structures and 3×3 for energies, which are extrapolated from a Gaussian smearing of 0.2 eV. Each energy had a search for lower electronic states. rev-vdW-DF2's also tested for a magnet, and the other methods have spin only where it found one. Wavenumbers are with the slab held still, so by the reduced mass the stretch of a bond to one of its atoms is too low, by up to about half where that atom is much the lighter. Reactants and products are each at their lowest found, and apart, from runs that aren't among those timed here. Atoms count as bonded within 1.22 times the sum of their covalent radii plus 0.1 Å, and hollows of different stacking aren't told apart.", "search": "The learned potential PET-MAD began 18 scans and 40 guesses with the bonds half made, and refined the lowest, which it also tried at 24 other places. Another learned potential climbed from 32 copies of the lowest tops. DFT tried 4 of the lowest paths, and a lower one may exist. Moves between sites and conformers are taken to be faster than the step. One calculator jumped between all these structures, which is the likely cause of any warning on its trajectory's energy.", "known_errors": ["Against 15 barriers of small molecules on Ru, Rh, Ir and NiAl, derived from measurements (three are those of functionals that match molecular beams, one of them RPBE), the mean absolute error was 0.41 eV (46% of the mean size) in rev-vdW-DF2, 0.50 (55%) in r²SCAN+rVV10, 0.35 (39%) in optB88-vdW and 0.16 (18%) in RPBE. On average rev-vdW-DF2 put the 7 from the gas 0.56 eV (77%) too low, the 5 splittings on the surface 0.29 eV (31%) too low and the 3 recombinations 0.28 eV (22%) too high. In rev-vdW-DF2, 29 differences between them of over 0.2 eV (0.87 on average) were 58% off, and 86% had the right sign. So rev-vdW-DF2 missed our pass mark (0.2 eV and 25%, with differences under 50% off and 85% right in sign). RPBE met it. Trends between faces are barely tested. No measured case had a halogen, a precursor or a large ligand, or was on Mo or a silicide.", "A random 162 steps were searched again on PET-MAD alone, about three times as hard and from another seed. In rev-vdW-DF2 its top was over 0.1 eV lower (about 14% of a typical barrier) in 24, and that much higher in 11. Only 10 of the lower ones were converged saddles that lead to the products, and those were at most 0.5 eV lower.", "As a test of the program alone, VASP made r²SCAN+rVV10 single points on the same structures for 1099 steps of smaller fragments without spin. Its barriers differed from our DFT code's by a mean 0.004 eV (0.6% of their mean size), and by at most 0.03."], "outcome": "The top is a saddle that was converged on DFT's forces, with a negative curvature along its mode. DFT relaxations from its two sides gave the structures before and after it. Those could stop at 0.05 eV/Å, so either may be a shelf and no true minimum.", "top_above_the_reactants_eV": {"rev-vdW-DF2": 0.15, "r²SCAN+rVV10": 0.21, "optB88-vdW": 0.18, "RPBE": 0.07, "range": "0.14 eV, 92% of their mean size (0.06 eV without RPBE)"}, "reaction_energy_eV": {"rev-vdW-DF2": 0.1, "r²SCAN+rVV10": 0.11, "optB88-vdW": 0.17, "RPBE": 0.0, "range": "0.17 eV, of values near zero (0.07 eV without RPBE)", "signs": "too near zero to tell"}, "rates": {"about": "By transition-state theory, at kT/h over the highest in free energy of the top and the two sides, with no tunnelling, diffusion or count of equivalent paths. Where two fragments meet, a constant is per site, and is to be multiplied by both coverages. The adsorbate's atoms vibrate harmonically on a rigid slab, with imaginary modes and those under 50 cm⁻¹ raised to that, which understates the entropy of what is loosely bound.", "°C": [200, 300, 400], "forward": {"rev-vdW-DF2_zero_point_change_to_the_top_eV": -0.02, "rev-vdW-DF2_prefactor_over_the_top_at_300_°C_per_s": "4.8e+12", "log10_rate_constant_per_s": {"rev-vdW-DF2": [11.2, 11.5, 11.7], "r²SCAN+rVV10": [10.6, 11.0, 11.3], "optB88-vdW": [10.9, 11.3, 11.5], "RPBE": [12.0, 12.2, 12.3], "range": [1.4, 1.2, 1.0], "range_without_RPBE": [0.6, 0.5, 0.4]}}, "backward": {"rev-vdW-DF2_zero_point_change_to_the_top_eV": 0.0, "rev-vdW-DF2_prefactor_over_the_top_at_300_°C_per_s": "1.8e+12", "log10_rate_constant_per_s": {"rev-vdW-DF2": [11.7, 11.8, 11.9], "r²SCAN+rVV10": [11.3, 11.4, 11.6], "optB88-vdW": [12.2, 12.2, 12.2], "RPBE": [11.5, 11.6, 11.7], "range": [0.9, 0.8, 0.6], "range_without_RPBE": [0.9, 0.8, 0.6]}}}, "in_rev-vdW-DF2": {"apart": {"cyclo[CH(SiCl2)CHCHCHCH]*": "Si to 1 Si and 1 Ti", "Cl*": "Cl to 1 Si and 1 Ti", "cyclo[CH(SiCl)CHCHCHCH]*": "Si to 1 Si and 1 Ti"}, "along_the_path": {"before": {"eV_against_the_top_on_the_structures_mesh": -0.15, "parting_Cl1–Si2_Å": 2.16, "bonded": "Si to 1 Si and 1 Ti"}, "top": {"eV_against_the_top_on_the_structures_mesh": 0.0, "parting_Cl1–Si2_Å": 2.84, "bonded": "Cl to 1 Si; Si to 2 Si and 1 Ti"}, "after": {"eV_against_the_top_on_the_structures_mesh": 0.0, "parting_Cl1–Si2_Å": 3.06, "bonded": "Cl to 1 Si; Si to 2 Si and 1 Ti"}}, "at_the_top": {"bonds_to_the_slab_Å": {"Cl1–Si(s)": [2.23], "Si2–Ti(s)": [2.47], "Si2–Si(s)": [2.83, 2.86]}, "own_bonds_Å": {"Si2–Cl3": 2.12, "Si2–C4": 1.95, "C4–C6": 1.49, "C6–C8": 1.37, "C8–C10": 1.44, "C4–C12": 1.48, "C10–C12": 1.37}, "bader_charge_e": -0.74, "bader_charges_e": {"Cl1": -0.71, "Si2": 1.25, "Cl3": -0.74, "C4": -0.58, "C6": -0.08, "C8": -0.03, "C10": -0.05, "C12": -0.05}, "work_function_eV": {"clean": 4.68, "with_it": 4.65}, "d_band_centre_of_the_bonded_atoms_when_clean_eV": 1.13, "largest_move_of_a_slab_atom_Å": 0.27, "wavenumbers_cm-1": "25i 38 50 56 79 89 111 131 132 167 202 251 260 412 463 555 666 725 761 808 818 891 903 916 948 987 1026 1070 1100 1196 1275 1372 1418 1514 2998 3098 3113 3125 3138", "structure_Å": "Cl1 0.00 0.00 2.34; Si2 1.62 2.18 1.50; Cl3 3.25 1.44 2.62; C4 0.78 3.19 2.94; H5 0.80 2.47 3.78; C6 1.63 4.40 3.08; H7 2.67 4.39 3.40; C8 0.87 5.50 2.77; H9 1.22 6.53 2.74; C10 -0.47 5.07 2.46; H11 -1.30 5.74 2.19; C12 -0.55 3.71 2.57; H13 -1.43 3.08 2.40; Si(s) -0.29 0.50 0.19; Ti(s) 1.23 2.26 -0.94; Si(s) 2.44 4.46 0.04"}}, "run_times": ["a search for a fragment's poses with the learned potential PET-MAD (85 atoms): 724 s on 16 vCPUs (AMD EPYC).", "a search for a step's saddles with the learned potential PET-MAD (85 atoms): 1,203 s on 16 vCPUs (AMD EPYC).", "rev-vdW-DF2 search for a saddle and its ends in our DFT code, with the learned potential PET-MAD choosing the steps, 2 runs (85 atoms): 259 to 613 s each on 16 vCPUs (AMD EPYC).", "rev-vdW-DF2 relaxation of a slab in our DFT code (72 atoms): 25 s on 16 vCPUs (AMD EPYC).", "rev-vdW-DF2 single point on a slab in our DFT code, with a search for lower electronic states, 3 runs (72 to 85 atoms): 14 to 272 s each on 16 vCPUs (AMD EPYC).", "r²SCAN+rVV10 single point on a slab in our DFT code, with a search for lower electronic states, 2 runs (72 to 85 atoms): 85 to 158 s each on 16 vCPUs (AMD EPYC).", "optB88-vdW single point on a slab in our DFT code, with a search for lower electronic states, 2 runs (72 to 85 atoms): 27 to 50 s each on 16 vCPUs (AMD EPYC).", "RPBE single point on a slab in our DFT code, with a search for lower electronic states, 2 runs (72 to 85 atoms): 19 to 42 s each on 16 vCPUs (AMD EPYC).", "searches for saddles and their ends with a learned potential, and not DFT (85 atoms): 27 s on one shared H100.", "rev-vdW-DF2 force constants of an adsorbate by finite differences in our DFT code, 3 runs (85 atoms): 323 to 460 s each on 16 vCPUs (AMD EPYC)."]}